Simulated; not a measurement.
{"formula": "Ga2RhC4O4Cl7", "space_group": "P-1", "property": "Bader charges", "method": {"name": "r²SCAN+rVV10, with Bader's analysis of the density", "program": "our DFT code", "known_error": "In our tests on over 100 crystals, our DFT code's and VASP's mean charges of an element differed by 0.01 e in the median, and by about 0.3 e at most, in perchlorates, where our DFT code's match a calculation with all the electrons."}, "notes": ["A Bader charge is not an oxidation state: in a salt it's usually smaller, and in an alloy it also counts how the atoms share the space.", "Our own script averages the atoms' charges, and gives any maximum of the density on a bond between two like atoms of a non-metal or metalloid to those atoms.", "The remaining notes are on the crystal's structure and ground state.", "In a crystal of molecules, the gap in r²SCAN+rVV10 was typically 35 to 45% narrower than by G₀W₀ in our tests."], "structure": {"cell": {"a": 9.428, "b": 9.515, "c": 9.977, "alpha": 76.91, "beta": 78.16, "gamma": 65.67}, "sites": [["Ga", "2i", 0.068, 0.7054, 0.5735], ["Ga", "2i", 0.3094, 0.1618, 0.1754], ["Rh", "1a", 0, 0, 0], ["Rh", "1h", 0.5, 0.5, 0.5], ["C", "2i", 0.1475, 0.7828, 0.0204], ["C", "2i", 0.1506, 0.063, 0.8618], ["C", "2i", 0.4652, 0.4712, 0.7023], ["C", "2i", 0.4937, 0.295, 0.5129], ["O", "2i", 0.2307, 0.6566, 0.0346], ["O", "2i", 0.2359, 0.1004, 0.7803], ["O", "2i", 0.4443, 0.4498, 0.8191], ["O", "2i", 0.4894, 0.176, 0.526], ["Cl", "2i", 0.1165, 0.4634, 0.6555], ["Cl", "2i", 0.1288, 0.3172, 0.051], ["Cl", "2i", 0.1417, 0.7474, 0.3535], ["Cl", "2i", 0.1611, 0.8144, 0.6831], ["Cl", "2i", 0.1971, 0.1563, 0.4083], ["Cl", "2i", 0.3955, 0.9216, 0.1472], ["Cl", "2i", 0.4849, 0.2508, 0.1769]], "relaxed_in": "r²SCAN+rVV10", "starting_structure": "a measured one from the Crystallography Open Database"}, "values": {"mean_charges_e": {"Ga": 1.65, "Rh": 0.67, "C": 1.16, "O": -1.13, "Cl": -0.59}, "mean_basin_volumes_Å3": {"Ga": 10.8, "Rh": 19.1, "C": 9.5, "O": 19.5, "Cl": 32.7}}, "ground_state": {"method": "r²SCAN+rVV10", "program": "our DFT code", "energy_above_hull_meV_per_atom": 156, "magnetic_order": "none"}, "notes_on_the_results": {"notes": ["The basins leave out 2% of the cell, where the density is under 0.001 electrons per bohr³."]}, "run_times": {"this_property": ["Our DFT code, r²SCAN+rVV10 single point with Bader charges (36 atoms, 60 k-points): 86 s on 16 vCPUs (Intel Xeon)."]}}